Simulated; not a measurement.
{"material": "amorphous SiO₂/largely crystalline HfO₂ with an oxide layer of 50% B and 50% In", "family": "dipole layers between amorphous silica and largely crystalline hafnia", "design": {"dopant": "B", "codopant": "In", "share": 50}, "added_cations_1e14_per_cm2": {"B": 3.63, "In": 3.63}, "method": "Learned potentials made this structure. NEP89 quenched the two films, and PET-MAD relaxed them, and then, with every mass set to 25 u, melted the middle of the stack at 5000 K, held it at 3200 K for 4.5 ps, cooled it to 1400 K in 9 ps and then to 100 K, and relaxed it. r²SCAN at 500 eV (PAW, Γ point, dipole correction) then relaxed it for up to 12 steps, towards 0.12 eV/Å. Atoms tagged 0 stayed where the potentials put them, and those tagged 2 moved as one body. The undoped stacks' and crystalline oxides' values were calculated beforehand in the DFT code, with the same PAW files. A threshold shift is the vacuum step of a blank, which is the same stack with a layer of HfO₂, less this stack's.", "check_against_measurements": "This method missed its check: for six elements, differences between mean shifts were 0.32 V off, where 0.25 was allowed and predicting no change gives 0.44. That supports a large change's direction, and not its size. The other quantities are unchecked. No measured shift was compared for B. No measured shift was compared for In.", "limits": "There is no silicon channel, gate metal or fixed charge, and the layer was put at the interface by hand. The potentials have no explicit long-range electrostatics. PET-MAD's energies favour large dipoles more than r²SCAN's do, so it probably exaggerates differences between layers. The slab's free faces can set its gap. The melt's height is fixed by an assumed volume for each oxide, which the added thickness mostly repeats.", "note": "This is one small glass. Its step scatters from glass to glass by 0.6 to 1.2 V, depending on the layer, so only the mean of many is a prediction. A state's shares are as the DFT code divides it among the atoms, and another division would give other shares.", "zero_of_the_shifts": "The blank only adds HfO₂ to HfO₂, which should shift nothing, yet its vacuum step lies 0.26 ± 0.05 V from that of the stack with no layer, for an unknown cause. So the zero of these shifts is unsure by about that much, and those from the blank were mostly more negative than the measured ones. This layer's mean shift is negative from the blank and positive from the stack with no layer, so the calculation doesn't show which way it moves a threshold.", "threshold_shift_of_all_cells_V": {"mean": -0.071, "standard_error": 0.074, "cells": 126, "mean_from_the_stack_with_no_layer": 0.189}, "r2SCAN": {"vacuum_step_hafnia_less_silica_eV": -2.022, "slab_gap_eV": 3.897, "highest_filled_state_shares": {"Si": 0.01, "O": 0.94, "Hf": 0.04, "In": 0.01, "B": 0.01}, "lowest_empty_state_shares": {"Si": 0.0, "O": 0.52, "Hf": 0.38, "In": 0.1, "B": 0.0}, "threshold_shift_V": 0.482, "largest_force_left_eV_per_angstrom": 0.097, "dopants": {"B": {"effective_coordination_number": 2.94, "oxygen_bond_angstrom": 1.373, "share_of_its_oxygens_on_Si": 0.25, "share_of_its_oxygens_on_Hf": 0.75}, "In": {"effective_coordination_number": 4.41, "oxygen_bond_angstrom": 2.099, "share_of_its_oxygens_on_Si": 0.32, "share_of_its_oxygens_on_Hf": 0.74}}, "Si_O_Si_bridges": 42, "oxygens_on_one_Si": 12, "O_O_bonds": 0}, "structure_from_the_learned_potentials": {"cell_angstrom": [10.5, 10.5, 29.0], "elements": "Si O Si O O O O Si Si Si O Si Si O O O O O Si O O O Si Si O O Si O O Si Si O Si O O O O O Si O O Si O O O O O Si Si O O O O Si Si O O O O O O Si Si O O O O Si O Si O O O Hf Hf O Hf Hf O Hf Hf O O O O O O O O O Hf Hf Hf O O O O O O O Hf Hf Hf Hf O O O O Hf O O O Hf O O Hf O O O O O Hf O O O O O Hf O O O O Hf O Hf Hf Hf Hf O O O O O Hf O O O O In O O O O In O O B B O B In In B O", "tags": "11111001000011011001110101010110000100111000010100101100000111001011101122211121121121111122211112121112121211111212221211212212111211111211122111111111111111111111", "positions_angstrom": [[6.841, 6.85, 9.806], [4.031, 2.025, 17.373], [1.898, 7.197, 11.428], [3.18, 0.386, 12.219], [7.328, 0.341, 9.952], [4.228, 0.771, 6.027], [3.615, 0.023, 8.382], [9.949, 6.381, 10.113], [8.544, 1.323, 6.143], [1.654, 8.799, 6.647], [7.317, 7.693, 6.124], [6.32, 3.353, 6.179], [5.666, 5.271, 13.969], [6.598, 3.242, 10.483], [10.498, 6.438, 8.568], [6.569, 4.141, 13.146], [10.355, 4.963, 10.768], [3.289, 8.769, 6.478], [4.272, 9.977, 6.997], [6.571, 8.399, 10.083], [10.253, 2.423, 10.653], [6.301, 6.654, 13.386], [1.027, 1.058, 5.858], [5.51, 2.846, 9.292], [3.034, 5.487, 8.044], [4.75, 1.533, 9.937], [7.544, 6.204, 6.767], [8.341, 6.569, 10.493], [8.376, 9.32, 8.007], [4.496, 0.936, 11.44], [6.489, 2.913, 12.107], [3.107, 3.1, 7.153], [0.102, 6.146, 6.989], [7.594, 2.522, 5.595], [7.888, 10.376, 5.727], [7.537, 1.78, 12.478], [9.104, 5.886, 6.46], [1.35, 9.315, 8.189], [0.807, 3.671, 10.558], [9.836, 10.473, 9.829], [0.418, 7.489, 10.801], [2.081, 4.222, 7.689], [1.308, 1.248, 7.464], [0.946, 4.78, 6.681], [2.177, 1.953, 5.08], [2.241, 2.44, 14.923], [8.712, 1.345, 7.788], [6.857, 9.688, 11.012], [7.343, 9.203, 6.727], [6.665, 4.953, 6.187], [4.92, 2.27, 12.366], [1.139, 9.95, 5.6], [5.473, 10.186, 11.648], [3.902, 5.537, 9.484], [8.544, 0.18, 8.911], [5.803, 9.532, 7.119], [6.145, 2.661, 7.658], [0.892, 7.412, 6.339], [7.179, 6.339, 8.346], [5.811, 5.252, 15.633], [1.394, 3.7, 9.049], [0.267, 0.883, 10.783], [2.012, 0.276, 8.575], [4.918, 3.121, 5.342], [2.822, 6.186, 10.532], [10.025, 1.533, 5.498], [1.733, 0.764, 10.068], [0.352, 6.368, 13.892], [4.366, 3.978, 9.464], [3.613, 2.255, 5.853], [5.319, 6.241, 9.957], [7.799, 9.274, 12.244], [2.14, 9.547, 22.071], [9.146, 7.876, 23.201], [0.407, 5.439, 21.593], [1.852, 9.593, 18.985], [9.144, 2.573, 20.984], [7.759, 7.926, 13.685], [9.156, 4.45, 22.098], [7.387, 5.476, 17.024], [5.724, 7.791, 19.511], [7.397, 6.631, 23.329], [7.893, 3.722, 17.498], [7.381, 0.988, 20.774], [5.644, 1.483, 22.775], [2.057, 1.747, 18.903], [7.412, 6.161, 19.632], [0.439, 6.489, 19.595], [2.242, 7.099, 17.56], [9.192, 1.72, 18.995], [3.887, 0.148, 22.608], [7.388, 0.147, 22.62], [5.644, 7.884, 23.194], [4.06, 7.273, 15.743], [3.889, 3.533, 20.583], [0.428, 1.073, 16.905], [0.196, 3.643, 17.096], [3.899, 9.07, 23.911], [10.312, 4.812, 13.912], [9.147, 1.48, 22.791], [0.374, 0.424, 18.887], [2.046, 2.676, 16.815], [3.769, 0.161, 18.686], [3.907, 5.442, 21.591], [3.912, 6.211, 19.477], [2.146, 1.484, 22.773], [9.522, 0.556, 15.162], [2.135, 6.977, 21.394], [9.007, 2.291, 16.794], [3.845, 0.944, 20.726], [2.588, 4.576, 16.973], [5.672, 1.956, 18.991], [2.162, 2.538, 20.957], [5.657, 4.456, 22.088], [8.465, 5.388, 15.295], [0.386, 0.146, 22.618], [5.637, 6.976, 21.389], [3.896, 6.629, 23.332], [9.446, 9.49, 18.758], [0.392, 9.066, 23.92], [7.673, 0.86, 17.054], [2.326, 8.378, 15.661], [7.386, 9.068, 23.92], [9.642, 7.371, 13.601], [2.156, 4.454, 22.09], [0.397, 6.625, 23.338], [7.411, 3.531, 20.62], [7.412, 5.44, 21.591], [0.406, 3.568, 20.537], [0.629, 9.409, 15.969], [1.03, 6.682, 15.348], [5.646, 9.548, 22.059], [7.549, 0.165, 18.858], [5.719, 9.785, 18.279], [4.14, 5.773, 17.175], [9.02, 7.496, 19.375], [5.66, 2.574, 20.995], [2.143, 7.879, 23.2], [1.595, 6.484, 12.858], [5.885, 6.997, 17.66], [0.399, 1.01, 20.821], [9.149, 6.972, 21.393], [9.14, 9.543, 22.074], [2.337, 7.662, 19.464], [1.952, 3.47, 11.643], [0.21, 0.504, 12.333], [7.419, 8.755, 19.833], [9.102, 6.561, 17.595], [9.308, 1.524, 13.365], [5.189, 4.104, 17.894], [4.125, 4.965, 13.664], [8.985, 3.092, 14.817], [2.676, 9.231, 13.902], [0.57, 5.692, 17.224], [7.119, 8.717, 15.324], [4.003, 8.813, 19.776], [5.005, 2.762, 18.043], [9.214, 4.449, 14.664], [2.63, 8.641, 11.598], [2.813, 9.577, 12.6], [5.419, 8.821, 16.34], [3.053, 3.304, 13.296], [0.04, 0.087, 15.896], [3.512, 9.704, 16.824]]}, "structure_after_r2SCAN": {"cell_angstrom": [10.5, 10.5, 29.0], "elements": "Si O Si O O O O Si Si Si O Si Si O O O O O Si O O O Si Si O O Si O O Si Si O Si O O O O O Si O O Si O O O O O Si Si O O O O Si Si O O O O O O Si Si O O O O Si O Si O O O Hf Hf O Hf Hf O Hf Hf O O O O O O O O O Hf Hf Hf O O O O O O O Hf Hf Hf Hf O O O O Hf O O O Hf O O Hf O O O O O Hf O O O O O Hf O O O O Hf O Hf Hf Hf Hf O O O O O Hf O O O O In O O O O In O O B B O B In In B O", "tags": "11111001000011011001110101010110000100111000010100101100000111001011101122211121121121111122211112121112121211111212221211212212111211111211122111111111111111111111", "positions_angstrom": [[6.877, 6.873, 9.812], [4.587, 2.274, 17.186], [2.01, 7.337, 11.302], [3.27, 0.525, 12.099], [7.328, 0.356, 9.934], [4.228, 0.771, 6.027], [3.615, 0.023, 8.382], [9.996, 6.41, 10.115], [8.544, 1.323, 6.143], [1.654, 8.799, 6.647], [7.317, 7.693, 6.124], [6.32, 3.353, 6.179], [5.936, 5.446, 13.814], [6.713, 3.293, 10.386], [10.498, 6.438, 8.568], [6.773, 4.286, 12.981], [10.385, 4.994, 10.786], [3.289, 8.769, 6.478], [4.272, 9.977, 6.997], [6.577, 8.412, 10.132], [10.339, 2.45, 10.825], [6.591, 6.814, 13.243], [1.027, 1.058, 5.858], [5.571, 2.879, 9.257], [3.034, 5.487, 8.044], [4.851, 1.555, 9.902], [7.544, 6.204, 6.767], [8.391, 6.619, 10.49], [8.376, 9.32, 8.007], [4.639, 1.029, 11.421], [6.65, 3.009, 12.014], [3.107, 3.1, 7.153], [0.102, 6.146, 6.989], [7.594, 2.522, 5.595], [7.888, 10.376, 5.727], [7.663, 1.865, 12.439], [9.104, 5.886, 6.46], [1.35, 9.315, 8.189], [0.86, 3.718, 10.567], [9.852, 10.53, 9.811], [0.479, 7.524, 10.776], [2.081, 4.222, 7.689], [1.308, 1.248, 7.464], [0.946, 4.78, 6.681], [2.177, 1.953, 5.08], [2.704, 2.598, 14.789], [8.712, 1.345, 7.788], [6.918, 9.715, 11.021], [7.343, 9.203, 6.727], [6.665, 4.953, 6.187], [5.078, 2.392, 12.3], [1.139, 9.95, 5.6], [5.592, 10.273, 11.732], [3.954, 5.559, 9.443], [8.544, 0.18, 8.911], [5.803, 9.532, 7.119], [6.145, 2.661, 7.658], [0.892, 7.412, 6.339], [7.179, 6.339, 8.346], [6.134, 5.387, 15.47], [1.358, 3.69, 9.031], [0.319, 0.874, 10.783], [2.012, 0.276, 8.575], [4.918, 3.121, 5.342], [2.887, 6.301, 10.42], [10.025, 1.533, 5.498], [1.754, 0.821, 10.042], [0.732, 6.561, 13.836], [4.414, 3.997, 9.459], [3.613, 2.255, 5.853], [5.364, 6.248, 9.954], [7.988, 9.357, 12.159], [2.699, 9.716, 21.858], [9.705, 8.045, 22.989], [0.966, 5.608, 21.38], [2.393, 9.779, 18.82], [9.708, 2.742, 20.776], [8.132, 7.986, 13.556], [9.714, 4.618, 21.886], [7.809, 5.634, 16.839], [6.253, 7.978, 19.311], [7.956, 6.8, 23.117], [8.428, 3.926, 17.312], [7.924, 1.158, 20.568], [6.203, 1.652, 22.563], [2.617, 1.92, 18.719], [7.94, 6.332, 19.43], [0.975, 6.643, 19.373], [2.771, 7.297, 17.39], [9.736, 1.892, 18.805], [4.446, 0.317, 22.396], [7.947, 0.316, 22.407], [6.202, 8.053, 22.982], [4.538, 7.51, 15.561], [4.446, 3.712, 20.377], [0.986, 1.285, 16.747], [0.705, 3.824, 16.923], [4.458, 9.239, 23.699], [10.7, 5.008, 13.863], [9.706, 1.648, 22.579], [0.916, 0.588, 18.687], [2.576, 2.861, 16.667], [4.31, 0.365, 18.487], [4.466, 5.611, 21.379], [4.455, 6.409, 19.298], [2.704, 1.652, 22.561], [10.051, 0.863, 15.037], [2.694, 7.146, 21.182], [9.538, 2.499, 16.603], [4.413, 1.127, 20.525], [3.084, 4.764, 16.856], [6.231, 2.172, 18.788], [2.725, 2.71, 20.752], [6.216, 4.625, 21.876], [8.721, 5.607, 15.03], [0.945, 0.314, 22.406], [6.196, 7.145, 21.176], [4.455, 6.798, 23.12], [10.004, 9.654, 18.572], [0.951, 9.234, 23.707], [8.206, 1.051, 16.873], [2.773, 8.56, 15.515], [7.945, 9.238, 23.707], [10.047, 7.576, 13.533], [2.715, 4.622, 21.877], [0.956, 6.794, 23.126], [7.978, 3.703, 20.424], [7.97, 5.609, 21.378], [0.968, 3.744, 20.326], [1.096, 9.626, 15.822], [1.46, 6.87, 15.265], [6.204, 9.718, 21.847], [8.102, 0.34, 18.654], [6.249, 9.988, 18.086], [4.63, 5.974, 16.964], [9.542, 7.657, 19.15], [6.223, 2.75, 20.791], [2.702, 8.048, 22.987], [1.922, 6.638, 12.759], [6.378, 7.198, 17.458], [0.955, 1.186, 20.619], [9.708, 7.142, 21.181], [9.699, 9.712, 21.861], [2.893, 7.859, 19.28], [2.081, 3.61, 11.573], [0.289, 0.408, 12.304], [7.961, 8.924, 19.612], [9.572, 6.706, 17.382], [9.481, 1.655, 13.226], [5.76, 4.346, 17.743], [4.377, 5.204, 13.544], [9.288, 3.299, 14.637], [3.0, 9.291, 13.715], [1.074, 5.857, 17.126], [7.615, 8.854, 15.185], [4.55, 9.013, 19.581], [5.565, 2.998, 17.858], [9.533, 4.653, 14.491], [2.678, 8.818, 11.398], [2.964, 9.695, 12.424], [5.894, 9.052, 16.141], [3.297, 3.564, 13.136], [0.56, 0.327, 15.733], [3.99, 9.94, 16.64]]}, "run_times": ["melt and quench of 2 cells with the learned potential PET-MAD, 64 runs (164 atoms): 2,041 to 6,182 s each on 4 vCPUs (AMD EPYC, Intel Xeon).", "r²SCAN relaxation, 128 runs (164 atoms): 115 to 1,090 s each on 16 vCPUs (AMD EPYC, Intel Xeon).", "HSE06 single point, 4 runs (164 atoms): 442 to 849 s each on 16 vCPUs (AMD EPYC, Intel Xeon)."]}